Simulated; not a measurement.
{"formula": "La3Ni2O7", "space_group": "Cmcm", "property": "vacancy", "of": {"defect": "La vacancy", "site": ["La", "8g", 0.1796, 0.239, 0.25], "charge": 0}, "method": {"name": "r²SCAN+U (U = 2.4 eV on Ni) supercell, relaxed in a fixed cell", "program": "dft"}, "notes": ["It is in a ferromagnetic supercell of 96 atoms that repeats every 11.1 Å.", "No start put an electron or a hole on a chosen atom, so a lower state in which one is trapped may have been missed.", "In the compound the chemical potential of La is at most its element's, and wherever it is lower, the vacancy costs less by as much.", "An element's sites are numbered in the order in which the structure lists them.", "The remaining notes are on the crystal's structure and ground state.", "r²SCAN+U can choose the wrong magnetic order, or give one to a crystal that really has none."], "caution": "The crystal's structure or ground state is in some doubt; see the notes after the results.", "values": {"formation_energy_with_its_atom_put_in_its_element_eV": 9.21, "the_same_with_no_atom_moved_eV": 11.99, "element_as": "double hcp La (space group P6_3/mmc)", "change_of_net_moment_muB": -3.0}, "structure": {"cell": {"a": 20.244, "b": 5.532, "c": 5.431}, "sites": [["La", "4c", 0, 0.2513, 0.25], ["La", "8g", 0.1796, 0.239, 0.25], ["Ni", "8g", 0.0973, 0.748, 0.25], ["O", "4c", 0, 0.6855, 0.25], ["O", "8e", 0.0871, 0, 0], ["O", "8e", 0.3915, 0, 0], ["O", "8g", 0.2038, 0.7969, 0.25]], "relaxed_in": "r²SCAN+U (U = 2.4 eV on Ni)", "starting_structure": "a measured one from the Crystallography Open Database"}, "ground_state": {"method": "r²SCAN+U", "program": "dft", "energy_above_hull_meV_per_atom": 5, "magnetic_order": "ferromagnetic", "kind_of_order_is_decided_in_this_method": false}, "notes_on_the_results": {"notes": ["Of the sites that DFT relaxed, the cheapest is La2.", "Relaxing moves the nearest atoms: 8 O by 0.09 to 0.38 Å outwards. The only distance that shortens by 0.4 Å or more, to under 3.6 Å, is La–O, from 3.12 to 2.66 Å.", "A learned potential (PET-OMat) gave DFT its first guesses, and found no other low minimum by pushing the atoms around this vacancy. From the undistorted crystal, DFT reached the same energy. Also relaxed: La1, 0.86 eV higher (its largest move is O's 0.39 Å and its shortest new contact is La–O at 2.69 Å). That comparison is only on the relaxation's coarser k-points.", "The remaining notes are on the crystal's structure and ground state.", "The magnetic order is undecided, since the lowest states are too close to rank with confidence.", "The ground state's Fermi level lies about 1.4 eV below a gap of about 0.6 eV, with 2 holes between them for every 24 atoms.", "The crystal comes out as a metal with its U, which suits insulators: a U favours moments, and an order of charges or orbitals that would open a gap can be missed."]}, "run_times": {"this_property": ["The learned potential PET-OMat, relaxations of a supercell with a vacancy (95 atoms, 2 defect positions): 2.8 min on 16 vCPUs (AMD EPYC).", "r²SCAN+U relaxation in a fixed cell, 5 runs (16 k-points, spin-polarised): from 4.7 min (95 atoms, 5 steps) to 11 min (95 atoms, 6 steps) on 16 vCPUs (AMD EPYC), summing to 35 min.", "r²SCAN+U single point, 4 runs (spin-polarised): from 51 s (24 atoms, 64 k-points) to 5.7 min (24 atoms, 540 k-points) on 16 vCPUs (AMD EPYC), summing to 13 min.", "r²SCAN+U single point (95 atoms, 135 k-points, spin-polarised): 15 min on 32 vCPUs (AMD EPYC).", "Together these used 22 vCPU-hours.", "Its runs, timed or not, include those on the perfect crystal, but not any shared ones behind its element's energy."]}}